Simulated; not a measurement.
{"series": "XPS lines: interstitial O in a stack of amorphous HfO₂ on amorphous SiO₂, by its depth at interface 2, amorphous HfO₂ over amorphous SiO₂", "what_changes": "its depth. The atom with the hole differs too, as each member says", "about": "These values are gathered from the members' own records, and the series may have further members that aren't given here. A pair of members is compared in the methods that have both. The methods disagree on it if two put it in opposite orders, each by more than any stated margin, and it's otherwise too close to tell if one is within that margin. Signs are counted likewise. A percentage is null where the mean size is within the margin. Agreement between methods doesn't show that they're right.", "quantities": [{"quantity": "the change that the defect makes in an atom's Hf 4f binding energy, in eV, with the defect in charge 0", "methods_and_checks": ["XPS binding energies by ΔSCF in VASP 6.6.1, with plane waves to 420 eV and PAW potentials, in the screened hybrid HSE06, the meta-GGA r²SCAN and the GGA PBEsol, each self-consistent. A binding energy is the total energy with one core electron taken from one atom, less the ground state's, with the atoms held. The valence electrons relax about the hole. The hole is spherical and has no spin, and the other core electrons are frozen, so there are no multiplets, spin–orbit splittings, satellites or widths. The structures were relaxed beforehand in our DFT code's HSE06. The runs have the one k-point (¼, ¼, ¼). The electron leaves the cell, and the hole's periodic images are removed by this study's own solution of Komsa and Pasquarello's model, with the layers' calculated optical permittivities. That leaves a lone hole at its nearest interface, with the thick layer on each side going on for ever, and with any layer of under 8.5 Å between them as it is. No layer has free carriers. The defect has the lowest form that a search found near its site, from starts that were built by rule or proposed by learned potentials. It's named as it was built, and its bonds show what it became. Only a few of the added and near atoms have a hole. Most near ones were picked for a bond to an added atom or for the largest change of their potential in our DFT code, so they aren't typical. Each charge has the spin that a search for lower electronic states found in our DFT code, and keeps it with the hole. Of the charges that stayed at the defect, those given are up to three that HSE06 has lowest as the Fermi level crosses the gap of amorphous HfO₂, with the one at its top, and the neutral one of a bare O vacancy. None under −4 was tried, and those over +4 only for some impurities and added protons. The defect's own images are removed by that model too, with static permittivities, and its cell is lined up with the clean stack at the far atoms. Each binding energy is calculated as a difference from the same line in a gas. A shift uses no measured value. The valence edge of amorphous HfO₂ is its bulk's, at the layer's middle in the clean stack, in each functional's own bands, and a crystal's includes spin–orbit coupling. Its distance from this cell's last filled level is our DFT code's, with r²SCAN's for PBEsol. A measurement from the Fermi level is higher by that level's height over the edge. Against measurements, this study's HSE06 values (r²SCAN's at metals) were off on average by 0.32 eV (28.4%) in 55 shifts of atoms at interfaces or defects (with the right sign in 50 of the 51 of 0.3 eV or more), 0.33 eV (12.1%) in 16 shifts between layers (with the right sign in 16 of the 16 of 0.3 eV or more) and 0.42 eV (42% of a typical shift of 1 eV) in 38 lines counted from another element's or from a metal's Fermi level. Our marks are 25% with nine right signs in ten for each of the first two groups, and 0.5 eV for the third. By those, the first misses. Without GeO₂'s values, whose miss led us to change Ge's PAW file, the first group was 0.29 eV (26.6%) off, and the first misses. 49 more measured values have no calculated one. A measured peak's assignment to a bonding is itself often inferred, and some were measured on another shell, as Ga's and Ge's 3d. As a test of the frozen core, HSE06's shifts between gas molecules were set against all-electron ΔSCF in PySCF: Hf 4f was, on average over 3 shifts, 0.29 eV (21%) too large. Each value is one atom's, in one small model, and atoms of one bonding differ by a few tenths of an eV in a glass. The core is frozen but for the hole."], "members": [{"member": "interstitial O, 2.2 Å into the amorphous SiO₂ from interface 2: Hf21, 3.3 Å from the defect's centre, with bonds to seven O", "HSE06": 0.14, "r²SCAN": 0.12, "PBEsol": 0.1}, {"member": "interstitial O, 0.3 Å into the amorphous HfO₂ from interface 2: Hf16, 4.9 Å from the defect's centre, with bonds to five O", "HSE06": 0.03, "r²SCAN": 0.03, "PBEsol": 0.02}, {"member": "interstitial O, 1.8 Å into the amorphous HfO₂ from interface 2: Hf28, bonded to the added O, with bonds to seven O", "note": "With the defect in charge 0, the added atom has pushed one of the stack's own over 2 Å away; 20 bonds beyond the defect's own atoms have formed or broken, so the changes include a rearrangement of the stack."}, {"member": "interstitial O, 2.1 Å into the amorphous HfO₂ from interface 2: Hf22, 4.5 Å from the defect's centre, with bonds to six O", "note": "With the defect in charge 0, the added atom has displaced one of the stack's own, which leaves O70 as the interstitial, and the place and centre given are O70's; O157 lies 2.4 Å from its own site in the clean stack; 5 bonds beyond the defect's own atoms have formed or broken, so the changes include a rearrangement of the stack.", "HSE06": -0.03, "r²SCAN": -0.03, "PBEsol": -0.03}, {"member": "interstitial O, 3.4 Å into the amorphous HfO₂ from interface 2: Hf31, 3.2 Å from the defect's centre, with bonds to eight O", "HSE06": -0.08, "r²SCAN": -0.09, "PBEsol": -0.09}]}, {"quantity": "the added atom's O 1s binding energy from the valence edge of amorphous HfO₂, in eV, with the defect in charge 0", "methods_and_checks": ["XPS binding energies by ΔSCF in VASP 6.6.1, with plane waves to 420 eV and PAW potentials, in the screened hybrid HSE06, the meta-GGA r²SCAN and the GGA PBEsol, each self-consistent. A binding energy is the total energy with one core electron taken from one atom, less the ground state's, with the atoms held. The valence electrons relax about the hole. The hole is spherical and has no spin, and the other core electrons are frozen, so there are no multiplets, spin–orbit splittings, satellites or widths. The structures were relaxed beforehand in our DFT code's HSE06. The runs have the one k-point (¼, ¼, ¼). The electron leaves the cell, and the hole's periodic images are removed by this study's own solution of Komsa and Pasquarello's model, with the layers' calculated optical permittivities. That leaves a lone hole at its nearest interface, with the thick layer on each side going on for ever, and with any layer of under 8.5 Å between them as it is. No layer has free carriers. The defect has the lowest form that a search found near its site, from starts that were built by rule or proposed by learned potentials. It's named as it was built, and its bonds show what it became. Only a few of the added and near atoms have a hole. Most near ones were picked for a bond to an added atom or for the largest change of their potential in our DFT code, so they aren't typical. Each charge has the spin that a search for lower electronic states found in our DFT code, and keeps it with the hole. Of the charges that stayed at the defect, those given are up to three that HSE06 has lowest as the Fermi level crosses the gap of amorphous HfO₂, with the one at its top, and the neutral one of a bare O vacancy. None under −4 was tried, and those over +4 only for some impurities and added protons. The defect's own images are removed by that model too, with static permittivities, and its cell is lined up with the clean stack at the far atoms. Each binding energy is calculated as a difference from the same line in a gas, and put on an absolute scale by the measured O 1s at 539.9 eV in H₂O (as given in Huang, J. Chem. Theory Comput., 20, 7990, 2024). A shift uses no measured value. The valence edge of amorphous HfO₂ is its bulk's, at the layer's middle in the clean stack, in each functional's own bands, and a crystal's includes spin–orbit coupling. Its distance from this cell's last filled level is our DFT code's, with r²SCAN's for PBEsol. A measurement from the Fermi level is higher by that level's height over the edge. Against measurements, this study's HSE06 values (r²SCAN's at metals) were off on average by 0.32 eV (28.4%) in 55 shifts of atoms at interfaces or defects (with the right sign in 50 of the 51 of 0.3 eV or more), 0.33 eV (12.1%) in 16 shifts between layers (with the right sign in 16 of the 16 of 0.3 eV or more) and 0.42 eV (42% of a typical shift of 1 eV) in 38 lines counted from another element's or from a metal's Fermi level. Our marks are 25% with nine right signs in ten for each of the first two groups, and 0.5 eV for the third. By those, the first misses. Without GeO₂'s values, whose miss led us to change Ge's PAW file, the first group was 0.29 eV (26.6%) off, and the first misses. 49 more measured values have no calculated one. A measured peak's assignment to a bonding is itself often inferred, and some were measured on another shell, as Ga's and Ge's 3d. Of the shifts in the first two groups, O's 12 were 0.50 eV (32.1%) off. As a test of the frozen core, HSE06's shifts between gas molecules were set against all-electron ΔSCF in PySCF: O 1s was, on average over 15 shifts, 0.02 eV (1%) off. Each value is one atom's, in one small model, and atoms of one bonding differ by a few tenths of an eV in a glass. The core is frozen but for the hole."], "members": [{"member": "interstitial O, 2.2 Å into the amorphous SiO₂ from interface 2: O226, added, with bonds to one O and one Si", "HSE06": 530.7}, {"member": "interstitial O, 0.3 Å into the amorphous HfO₂ from interface 2: O226, added, with bonds to one Hf, one O and one Si", "HSE06": 530.94, "r²SCAN": 531.57, "PBEsol": 531.82}, {"member": "interstitial O, 1.8 Å into the amorphous HfO₂ from interface 2: O226, added, with bonds to four Hf", "note": "With the defect in charge 0, the added atom has pushed one of the stack's own over 2 Å away; 20 bonds beyond the defect's own atoms have formed or broken, so the changes include a rearrangement of the stack."}, {"member": "interstitial O, 2.1 Å into the amorphous HfO₂ from interface 2: O226, added, and now on one of the stack's own sites, with bonds to one Hf and one Si", "note": "With the defect in charge 0, the added atom has displaced one of the stack's own, which leaves O70 as the interstitial, and the place and centre given are O70's; O157 lies 2.4 Å from its own site in the clean stack; 5 bonds beyond the defect's own atoms have formed or broken, so the changes include a rearrangement of the stack.", "HSE06": 528.12, "r²SCAN": 528.91, "PBEsol": 529.25}, {"member": "interstitial O, 3.4 Å into the amorphous HfO₂ from interface 2: O226, added, with bonds to three Hf and one O"}]}, {"quantity": "the change that the defect makes in an atom's O 1s binding energy, in eV, with the defect in charge 0", "methods_and_checks": ["XPS binding energies by ΔSCF in VASP 6.6.1, with plane waves to 420 eV and PAW potentials, in the screened hybrid HSE06, the meta-GGA r²SCAN and the GGA PBEsol, each self-consistent. A binding energy is the total energy with one core electron taken from one atom, less the ground state's, with the atoms held. The valence electrons relax about the hole. The hole is spherical and has no spin, and the other core electrons are frozen, so there are no multiplets, spin–orbit splittings, satellites or widths. The structures were relaxed beforehand in our DFT code's HSE06. The runs have the one k-point (¼, ¼, ¼). The electron leaves the cell, and the hole's periodic images are removed by this study's own solution of Komsa and Pasquarello's model, with the layers' calculated optical permittivities. That leaves a lone hole at its nearest interface, with the thick layer on each side going on for ever, and with any layer of under 8.5 Å between them as it is. No layer has free carriers. The defect has the lowest form that a search found near its site, from starts that were built by rule or proposed by learned potentials. It's named as it was built, and its bonds show what it became. Only a few of the added and near atoms have a hole. Most near ones were picked for a bond to an added atom or for the largest change of their potential in our DFT code, so they aren't typical. Each charge has the spin that a search for lower electronic states found in our DFT code, and keeps it with the hole. Of the charges that stayed at the defect, those given are up to three that HSE06 has lowest as the Fermi level crosses the gap of amorphous HfO₂, with the one at its top, and the neutral one of a bare O vacancy. None under −4 was tried, and those over +4 only for some impurities and added protons. The defect's own images are removed by that model too, with static permittivities, and its cell is lined up with the clean stack at the far atoms. Each binding energy is calculated as a difference from the same line in a gas, and put on an absolute scale by the measured O 1s at 539.9 eV in H₂O (as given in Huang, J. Chem. Theory Comput., 20, 7990, 2024). A shift uses no measured value. The valence edge of amorphous HfO₂ is its bulk's, at the layer's middle in the clean stack, in each functional's own bands, and a crystal's includes spin–orbit coupling. Its distance from this cell's last filled level is our DFT code's, with r²SCAN's for PBEsol. A measurement from the Fermi level is higher by that level's height over the edge. Against measurements, this study's HSE06 values (r²SCAN's at metals) were off on average by 0.32 eV (28.4%) in 55 shifts of atoms at interfaces or defects (with the right sign in 50 of the 51 of 0.3 eV or more), 0.33 eV (12.1%) in 16 shifts between layers (with the right sign in 16 of the 16 of 0.3 eV or more) and 0.42 eV (42% of a typical shift of 1 eV) in 38 lines counted from another element's or from a metal's Fermi level. Our marks are 25% with nine right signs in ten for each of the first two groups, and 0.5 eV for the third. By those, the first misses. Without GeO₂'s values, whose miss led us to change Ge's PAW file, the first group was 0.29 eV (26.6%) off, and the first misses. 49 more measured values have no calculated one. A measured peak's assignment to a bonding is itself often inferred, and some were measured on another shell, as Ga's and Ge's 3d. Of the shifts in the first two groups, O's 12 were 0.50 eV (32.1%) off. As a test of the frozen core, HSE06's shifts between gas molecules were set against all-electron ΔSCF in PySCF: O 1s was, on average over 15 shifts, 0.02 eV (1%) off. Each value is one atom's, in one small model, and atoms of one bonding differ by a few tenths of an eV in a glass. The core is frozen but for the hole."], "members": [{"member": "interstitial O, 2.2 Å into the amorphous SiO₂ from interface 2: O62, bonded to the added O, with bonds to one Hf, one O and one Si", "HSE06": 1.57, "r²SCAN": 1.48, "PBEsol": 1.44}, {"member": "interstitial O, 0.3 Å into the amorphous HfO₂ from interface 2: O59, 3.3 Å from the defect's centre, with bonds to one Hf and one Si", "HSE06": -0.05, "r²SCAN": -0.04, "PBEsol": -0.03}, {"member": "interstitial O, 1.8 Å into the amorphous HfO₂ from interface 2: O89, 2.5 Å from the defect's centre, with bonds to four Hf", "note": "With the defect in charge 0, the added atom has pushed one of the stack's own over 2 Å away; 20 bonds beyond the defect's own atoms have formed or broken, so the changes include a rearrangement of the stack."}, {"member": "interstitial O, 2.1 Å into the amorphous HfO₂ from interface 2: O157, 1.4 Å from the defect's centre, with bonds to two Hf and one O", "note": "With the defect in charge 0, the added atom has displaced one of the stack's own, which leaves O70 as the interstitial, and the place and centre given are O70's; O157 lies 2.4 Å from its own site in the clean stack; 5 bonds beyond the defect's own atoms have formed or broken, so the changes include a rearrangement of the stack.", "HSE06": 1.86, "r²SCAN": 1.68, "PBEsol": 1.62}, {"member": "interstitial O, 3.4 Å into the amorphous HfO₂ from interface 2: O89, bonded to the added O, with bonds to three Hf and one O"}]}, {"quantity": "the change that the defect makes in an atom's Hf 4f binding energy, in eV, with the defect in charge −2", "methods_and_checks": ["XPS binding energies by ΔSCF in VASP 6.6.1, with plane waves to 420 eV and PAW potentials, in the screened hybrid HSE06, the meta-GGA r²SCAN and the GGA PBEsol, each self-consistent. A binding energy is the total energy with one core electron taken from one atom, less the ground state's, with the atoms held. The valence electrons relax about the hole. The hole is spherical and has no spin, and the other core electrons are frozen, so there are no multiplets, spin–orbit splittings, satellites or widths. The structures were relaxed beforehand in our DFT code's HSE06. The runs have the one k-point (¼, ¼, ¼). The electron leaves the cell, and the hole's periodic images are removed by this study's own solution of Komsa and Pasquarello's model, with the layers' calculated optical permittivities. That leaves a lone hole at its nearest interface, with the thick layer on each side going on for ever, and with any layer of under 8.5 Å between them as it is. No layer has free carriers. The defect has the lowest form that a search found near its site, from starts that were built by rule or proposed by learned potentials. It's named as it was built, and its bonds show what it became. Only a few of the added and near atoms have a hole. Most near ones were picked for a bond to an added atom or for the largest change of their potential in our DFT code, so they aren't typical. Each charge has the spin that a search for lower electronic states found in our DFT code, and keeps it with the hole. Of the charges that stayed at the defect, those given are up to three that HSE06 has lowest as the Fermi level crosses the gap of amorphous HfO₂, with the one at its top, and the neutral one of a bare O vacancy. None under −4 was tried, and those over +4 only for some impurities and added protons. The defect's own images are removed by that model too, with static permittivities, and its cell is lined up with the clean stack at the far atoms. Each binding energy is calculated as a difference from the same line in a gas. A shift uses no measured value. The valence edge of amorphous HfO₂ is its bulk's, at the layer's middle in the clean stack, in each functional's own bands, and a crystal's includes spin–orbit coupling. Its distance from this cell's last filled level is our DFT code's, with r²SCAN's for PBEsol. A measurement from the Fermi level is higher by that level's height over the edge. Against measurements, this study's HSE06 values (r²SCAN's at metals) were off on average by 0.32 eV (28.4%) in 55 shifts of atoms at interfaces or defects (with the right sign in 50 of the 51 of 0.3 eV or more), 0.33 eV (12.1%) in 16 shifts between layers (with the right sign in 16 of the 16 of 0.3 eV or more) and 0.42 eV (42% of a typical shift of 1 eV) in 38 lines counted from another element's or from a metal's Fermi level. Our marks are 25% with nine right signs in ten for each of the first two groups, and 0.5 eV for the third. By those, the first misses. Without GeO₂'s values, whose miss led us to change Ge's PAW file, the first group was 0.29 eV (26.6%) off, and the first misses. 49 more measured values have no calculated one. A measured peak's assignment to a bonding is itself often inferred, and some were measured on another shell, as Ga's and Ge's 3d. As a test of the frozen core, HSE06's shifts between gas molecules were set against all-electron ΔSCF in PySCF: Hf 4f was, on average over 3 shifts, 0.29 eV (21%) too large. Each value is one atom's, in one small model, and atoms of one bonding differ by a few tenths of an eV in a glass. The core is frozen but for the hole."], "members": [{"member": "interstitial O, 1.4 Å into the amorphous SiO₂ from interface 2: Hf21, bonded to the added O, with bonds to seven O", "note": "With the defect in charge −2, 11 bonds beyond the defect's own atoms have formed or broken, so the changes include a rearrangement of the stack."}, {"member": "interstitial O, 1.4 Å into the amorphous SiO₂ from interface 2: Hf16, 4.2 Å from the defect's centre, with bonds to six O", "note": "With the defect in charge −2, 11 bonds beyond the defect's own atoms have formed or broken, so the changes include a rearrangement of the stack. ", "HSE06": -0.9, "PBEsol": -0.8}, {"member": "interstitial O, 0.3 Å into the amorphous SiO₂ from interface 2: Hf28, 4.2 Å from the defect's centre, with bonds to six O", "note": "With the defect in charge −2, the added atom has pushed one of the stack's own over 2 Å away; 14 bonds beyond the defect's own atoms have formed or broken, so the changes include a rearrangement of the stack."}, {"member": "interstitial O, 1.1 Å into the amorphous HfO₂ from interface 2: Hf22, bonded to the added O, with bonds to seven O", "HSE06": -0.94, "r²SCAN": -0.89, "PBEsol": -0.83}, {"member": "interstitial O, 2.8 Å into the amorphous HfO₂ from interface 2: Hf31, bonded to the added O, with bonds to eight O", "note": "With the defect in charge −2, the added atom has pushed one of the stack's own over 2 Å away; O89 lies 2.2 Å from its own site in the clean stack; 9 bonds beyond the defect's own atoms have formed or broken, so the changes include a rearrangement of the stack."}]}, {"quantity": "the added atom's O 1s binding energy from the valence edge of amorphous HfO₂, in eV, with the defect in charge −2", "methods_and_checks": ["XPS binding energies by ΔSCF in VASP 6.6.1, with plane waves to 420 eV and PAW potentials, in the screened hybrid HSE06, the meta-GGA r²SCAN and the GGA PBEsol, each self-consistent. A binding energy is the total energy with one core electron taken from one atom, less the ground state's, with the atoms held. The valence electrons relax about the hole. The hole is spherical and has no spin, and the other core electrons are frozen, so there are no multiplets, spin–orbit splittings, satellites or widths. The structures were relaxed beforehand in our DFT code's HSE06. The runs have the one k-point (¼, ¼, ¼). The electron leaves the cell, and the hole's periodic images are removed by this study's own solution of Komsa and Pasquarello's model, with the layers' calculated optical permittivities. That leaves a lone hole at its nearest interface, with the thick layer on each side going on for ever, and with any layer of under 8.5 Å between them as it is. No layer has free carriers. The defect has the lowest form that a search found near its site, from starts that were built by rule or proposed by learned potentials. It's named as it was built, and its bonds show what it became. Only a few of the added and near atoms have a hole. Most near ones were picked for a bond to an added atom or for the largest change of their potential in our DFT code, so they aren't typical. Each charge has the spin that a search for lower electronic states found in our DFT code, and keeps it with the hole. Of the charges that stayed at the defect, those given are up to three that HSE06 has lowest as the Fermi level crosses the gap of amorphous HfO₂, with the one at its top, and the neutral one of a bare O vacancy. None under −4 was tried, and those over +4 only for some impurities and added protons. The defect's own images are removed by that model too, with static permittivities, and its cell is lined up with the clean stack at the far atoms. Each binding energy is calculated as a difference from the same line in a gas, and put on an absolute scale by the measured O 1s at 539.9 eV in H₂O (as given in Huang, J. Chem. Theory Comput., 20, 7990, 2024). A shift uses no measured value. The valence edge of amorphous HfO₂ is its bulk's, at the layer's middle in the clean stack, in each functional's own bands, and a crystal's includes spin–orbit coupling. Its distance from this cell's last filled level is our DFT code's, with r²SCAN's for PBEsol. A measurement from the Fermi level is higher by that level's height over the edge. Against measurements, this study's HSE06 values (r²SCAN's at metals) were off on average by 0.32 eV (28.4%) in 55 shifts of atoms at interfaces or defects (with the right sign in 50 of the 51 of 0.3 eV or more), 0.33 eV (12.1%) in 16 shifts between layers (with the right sign in 16 of the 16 of 0.3 eV or more) and 0.42 eV (42% of a typical shift of 1 eV) in 38 lines counted from another element's or from a metal's Fermi level. Our marks are 25% with nine right signs in ten for each of the first two groups, and 0.5 eV for the third. By those, the first misses. Without GeO₂'s values, whose miss led us to change Ge's PAW file, the first group was 0.29 eV (26.6%) off, and the first misses. 49 more measured values have no calculated one. A measured peak's assignment to a bonding is itself often inferred, and some were measured on another shell, as Ga's and Ge's 3d. Of the shifts in the first two groups, O's 12 were 0.50 eV (32.1%) off. As a test of the frozen core, HSE06's shifts between gas molecules were set against all-electron ΔSCF in PySCF: O 1s was, on average over 15 shifts, 0.02 eV (1%) off. Each value is one atom's, in one small model, and atoms of one bonding differ by a few tenths of an eV in a glass. The core is frozen but for the hole."], "members": [{"member": "interstitial O, 1.4 Å into the amorphous SiO₂ from interface 2: O226, added, with bonds to one Hf and one Si", "note": "With the defect in charge −2, 11 bonds beyond the defect's own atoms have formed or broken, so the changes include a rearrangement of the stack. With the defect in charge −2, 11 bonds beyond the defect's own atoms have formed or broken, so the changes include a rearrangement of the stack. "}, {"member": "interstitial O, 0.3 Å into the amorphous SiO₂ from interface 2: O226, added, with bonds to two Hf and one Si", "note": "With the defect in charge −2, the added atom has pushed one of the stack's own over 2 Å away; 14 bonds beyond the defect's own atoms have formed or broken, so the changes include a rearrangement of the stack."}, {"member": "interstitial O, 1.1 Å into the amorphous HfO₂ from interface 2: O226, added, with bonds to two Hf and one Si", "HSE06": 527.05, "r²SCAN": 527.82, "PBEsol": 528.26}, {"member": "interstitial O, 2.8 Å into the amorphous HfO₂ from interface 2: O226, added, with bonds to four Hf", "note": "With the defect in charge −2, the added atom has pushed one of the stack's own over 2 Å away; O89 lies 2.2 Å from its own site in the clean stack; 9 bonds beyond the defect's own atoms have formed or broken, so the changes include a rearrangement of the stack."}]}, {"quantity": "the change that the defect makes in an atom's O 1s binding energy, in eV, with the defect in charge −2", "methods_and_checks": ["XPS binding energies by ΔSCF in VASP 6.6.1, with plane waves to 420 eV and PAW potentials, in the screened hybrid HSE06, the meta-GGA r²SCAN and the GGA PBEsol, each self-consistent. A binding energy is the total energy with one core electron taken from one atom, less the ground state's, with the atoms held. The valence electrons relax about the hole. The hole is spherical and has no spin, and the other core electrons are frozen, so there are no multiplets, spin–orbit splittings, satellites or widths. The structures were relaxed beforehand in our DFT code's HSE06. The runs have the one k-point (¼, ¼, ¼). The electron leaves the cell, and the hole's periodic images are removed by this study's own solution of Komsa and Pasquarello's model, with the layers' calculated optical permittivities. That leaves a lone hole at its nearest interface, with the thick layer on each side going on for ever, and with any layer of under 8.5 Å between them as it is. No layer has free carriers. The defect has the lowest form that a search found near its site, from starts that were built by rule or proposed by learned potentials. It's named as it was built, and its bonds show what it became. Only a few of the added and near atoms have a hole. Most near ones were picked for a bond to an added atom or for the largest change of their potential in our DFT code, so they aren't typical. Each charge has the spin that a search for lower electronic states found in our DFT code, and keeps it with the hole. Of the charges that stayed at the defect, those given are up to three that HSE06 has lowest as the Fermi level crosses the gap of amorphous HfO₂, with the one at its top, and the neutral one of a bare O vacancy. None under −4 was tried, and those over +4 only for some impurities and added protons. The defect's own images are removed by that model too, with static permittivities, and its cell is lined up with the clean stack at the far atoms. Each binding energy is calculated as a difference from the same line in a gas, and put on an absolute scale by the measured O 1s at 539.9 eV in H₂O (as given in Huang, J. Chem. Theory Comput., 20, 7990, 2024). A shift uses no measured value. The valence edge of amorphous HfO₂ is its bulk's, at the layer's middle in the clean stack, in each functional's own bands, and a crystal's includes spin–orbit coupling. Its distance from this cell's last filled level is our DFT code's, with r²SCAN's for PBEsol. A measurement from the Fermi level is higher by that level's height over the edge. Against measurements, this study's HSE06 values (r²SCAN's at metals) were off on average by 0.32 eV (28.4%) in 55 shifts of atoms at interfaces or defects (with the right sign in 50 of the 51 of 0.3 eV or more), 0.33 eV (12.1%) in 16 shifts between layers (with the right sign in 16 of the 16 of 0.3 eV or more) and 0.42 eV (42% of a typical shift of 1 eV) in 38 lines counted from another element's or from a metal's Fermi level. Our marks are 25% with nine right signs in ten for each of the first two groups, and 0.5 eV for the third. By those, the first misses. Without GeO₂'s values, whose miss led us to change Ge's PAW file, the first group was 0.29 eV (26.6%) off, and the first misses. 49 more measured values have no calculated one. A measured peak's assignment to a bonding is itself often inferred, and some were measured on another shell, as Ga's and Ge's 3d. Of the shifts in the first two groups, O's 12 were 0.50 eV (32.1%) off. As a test of the frozen core, HSE06's shifts between gas molecules were set against all-electron ΔSCF in PySCF: O 1s was, on average over 15 shifts, 0.02 eV (1%) off. Each value is one atom's, in one small model, and atoms of one bonding differ by a few tenths of an eV in a glass. The core is frozen but for the hole."], "members": [{"member": "interstitial O, 1.4 Å into the amorphous SiO₂ from interface 2: O62, 3.3 Å from the defect's centre, with bonds to two Si and one Hf", "note": "With the defect in charge −2, 11 bonds beyond the defect's own atoms have formed or broken, so the changes include a rearrangement of the stack."}, {"member": "interstitial O, 1.4 Å into the amorphous SiO₂ from interface 2: O59, 5.0 Å from the defect's centre, with bonds to one Hf and one Si", "note": "With the defect in charge −2, 11 bonds beyond the defect's own atoms have formed or broken, so the changes include a rearrangement of the stack. "}, {"member": "interstitial O, 0.3 Å into the amorphous SiO₂ from interface 2: O89, 4.1 Å from the defect's centre, with bonds to four Hf", "note": "With the defect in charge −2, the added atom has pushed one of the stack's own over 2 Å away; 14 bonds beyond the defect's own atoms have formed or broken, so the changes include a rearrangement of the stack.", "HSE06": 0.07, "r²SCAN": 0.06, "PBEsol": 0.06}, {"member": "interstitial O, 1.1 Å into the amorphous HfO₂ from interface 2: O157, 3.8 Å from the defect's centre, with bonds to one Hf and one Si", "HSE06": -0.61, "r²SCAN": -0.58, "PBEsol": -0.53}, {"member": "interstitial O, 2.8 Å into the amorphous HfO₂ from interface 2: O89, 2.5 Å from the defect's centre, with bonds to three Hf", "note": "With the defect in charge −2, the added atom has pushed one of the stack's own over 2 Å away; O89 lies 2.2 Å from its own site in the clean stack; 9 bonds beyond the defect's own atoms have formed or broken, so the changes include a rearrangement of the stack."}]}, {"quantity": "the change that the defect makes in an atom's Si 2p binding energy, in eV, with the defect in charge −2", "methods_and_checks": ["XPS binding energies by ΔSCF in VASP 6.6.1, with plane waves to 420 eV and PAW potentials, in the screened hybrid HSE06, the meta-GGA r²SCAN and the GGA PBEsol, each self-consistent. A binding energy is the total energy with one core electron taken from one atom, less the ground state's, with the atoms held. The valence electrons relax about the hole. The hole is spherical and has no spin, and the other core electrons are frozen, so there are no multiplets, spin–orbit splittings, satellites or widths. The structures were relaxed beforehand in our DFT code's HSE06. The runs have the one k-point (¼, ¼, ¼). The electron leaves the cell, and the hole's periodic images are removed by this study's own solution of Komsa and Pasquarello's model, with the layers' calculated optical permittivities. That leaves a lone hole at its nearest interface, with the thick layer on each side going on for ever, and with any layer of under 8.5 Å between them as it is. No layer has free carriers. The defect has the lowest form that a search found near its site, from starts that were built by rule or proposed by learned potentials. It's named as it was built, and its bonds show what it became. Only a few of the added and near atoms have a hole. Most near ones were picked for a bond to an added atom or for the largest change of their potential in our DFT code, so they aren't typical. Each charge has the spin that a search for lower electronic states found in our DFT code, and keeps it with the hole. Of the charges that stayed at the defect, those given are up to three that HSE06 has lowest as the Fermi level crosses the gap of amorphous HfO₂, with the one at its top, and the neutral one of a bare O vacancy. None under −4 was tried, and those over +4 only for some impurities and added protons. The defect's own images are removed by that model too, with static permittivities, and its cell is lined up with the clean stack at the far atoms. Each binding energy is calculated as a difference from the same line in a gas, and put on an absolute scale by the measured Si 2p at 107.3 eV in SiH₄ (as given in Ozaki, arXiv:1607.05544, 2016). A shift uses no measured value. The valence edge of amorphous HfO₂ is its bulk's, at the layer's middle in the clean stack, in each functional's own bands, and a crystal's includes spin–orbit coupling. Its distance from this cell's last filled level is our DFT code's, with r²SCAN's for PBEsol. A measurement from the Fermi level is higher by that level's height over the edge. Against measurements, this study's HSE06 values (r²SCAN's at metals) were off on average by 0.32 eV (28.4%) in 55 shifts of atoms at interfaces or defects (with the right sign in 50 of the 51 of 0.3 eV or more), 0.33 eV (12.1%) in 16 shifts between layers (with the right sign in 16 of the 16 of 0.3 eV or more) and 0.42 eV (42% of a typical shift of 1 eV) in 38 lines counted from another element's or from a metal's Fermi level. Our marks are 25% with nine right signs in ten for each of the first two groups, and 0.5 eV for the third. By those, the first misses. Without GeO₂'s values, whose miss led us to change Ge's PAW file, the first group was 0.29 eV (26.6%) off, and the first misses. 49 more measured values have no calculated one. A measured peak's assignment to a bonding is itself often inferred, and some were measured on another shell, as Ga's and Ge's 3d. Of the shifts in the first two groups, Si's 36 were 0.20 eV (10.8%) off. As a test of the frozen core, HSE06's shifts between gas molecules were set against all-electron ΔSCF in PySCF: Si 2p was, on average over 5 shifts, 0.26 eV (12%) too large. Each value is one atom's, in one small model, and atoms of one bonding differ by a few tenths of an eV in a glass. The core is frozen but for the hole."], "members": [{"member": "interstitial O, 0.3 Å into the amorphous SiO₂ from interface 2: Si146, bonded to the added O, with bonds to four O", "note": "With the defect in charge −2, the added atom has pushed one of the stack's own over 2 Å away; 14 bonds beyond the defect's own atoms have formed or broken, so the changes include a rearrangement of the stack."}, {"member": "interstitial O, 1.1 Å into the amorphous HfO₂ from interface 2: Si150, bonded to the added O, with bonds to four O", "HSE06": -1.54, "r²SCAN": -1.49, "PBEsol": -1.39}]}, {"quantity": "the change that the defect makes in an atom's Hf 4f binding energy, in eV, with the defect in charge +2", "methods_and_checks": ["XPS binding energies by ΔSCF in VASP 6.6.1, with plane waves to 420 eV and PAW potentials, in the screened hybrid HSE06, the meta-GGA r²SCAN and the GGA PBEsol, each self-consistent. A binding energy is the total energy with one core electron taken from one atom, less the ground state's, with the atoms held. The valence electrons relax about the hole. The hole is spherical and has no spin, and the other core electrons are frozen, so there are no multiplets, spin–orbit splittings, satellites or widths. The structures were relaxed beforehand in our DFT code's HSE06. The runs have the one k-point (¼, ¼, ¼). The electron leaves the cell, and the hole's periodic images are removed by this study's own solution of Komsa and Pasquarello's model, with the layers' calculated optical permittivities. That leaves a lone hole at its nearest interface, with the thick layer on each side going on for ever, and with any layer of under 8.5 Å between them as it is. No layer has free carriers. The defect has the lowest form that a search found near its site, from starts that were built by rule or proposed by learned potentials. It's named as it was built, and its bonds show what it became. Only a few of the added and near atoms have a hole. Most near ones were picked for a bond to an added atom or for the largest change of their potential in our DFT code, so they aren't typical. Each charge has the spin that a search for lower electronic states found in our DFT code, and keeps it with the hole. Of the charges that stayed at the defect, those given are up to three that HSE06 has lowest as the Fermi level crosses the gap of amorphous HfO₂, with the one at its top, and the neutral one of a bare O vacancy. None under −4 was tried, and those over +4 only for some impurities and added protons. The defect's own images are removed by that model too, with static permittivities, and its cell is lined up with the clean stack at the far atoms. Each binding energy is calculated as a difference from the same line in a gas. A shift uses no measured value. The valence edge of amorphous HfO₂ is its bulk's, at the layer's middle in the clean stack, in each functional's own bands, and a crystal's includes spin–orbit coupling. Its distance from this cell's last filled level is our DFT code's, with r²SCAN's for PBEsol. A measurement from the Fermi level is higher by that level's height over the edge. Against measurements, this study's HSE06 values (r²SCAN's at metals) were off on average by 0.32 eV (28.4%) in 55 shifts of atoms at interfaces or defects (with the right sign in 50 of the 51 of 0.3 eV or more), 0.33 eV (12.1%) in 16 shifts between layers (with the right sign in 16 of the 16 of 0.3 eV or more) and 0.42 eV (42% of a typical shift of 1 eV) in 38 lines counted from another element's or from a metal's Fermi level. Our marks are 25% with nine right signs in ten for each of the first two groups, and 0.5 eV for the third. By those, the first misses. Without GeO₂'s values, whose miss led us to change Ge's PAW file, the first group was 0.29 eV (26.6%) off, and the first misses. 49 more measured values have no calculated one. A measured peak's assignment to a bonding is itself often inferred, and some were measured on another shell, as Ga's and Ge's 3d. As a test of the frozen core, HSE06's shifts between gas molecules were set against all-electron ΔSCF in PySCF: Hf 4f was, on average over 3 shifts, 0.29 eV (21%) too large. Each value is one atom's, in one small model, and atoms of one bonding differ by a few tenths of an eV in a glass. The core is frozen but for the hole."], "members": [{"member": "interstitial O, 1.8 Å into the amorphous HfO₂ from interface 2: Hf28, bonded to the added O, with bonds to six O", "note": "With the defect in charge +2, the added atom has pushed one of the stack's own over 2 Å away; some of its carriers may lie in one of the stack's own traps, and not on the defect; 22 bonds beyond the defect's own atoms have formed or broken, so the changes include a rearrangement of the stack."}, {"member": "interstitial O, 5.4 Å into the amorphous HfO₂ from interface 2: Hf31, 4.6 Å from the defect's centre, with bonds to eight O", "note": "With the defect in charge +2, 9 bonds beyond the defect's own atoms have formed or broken, so the changes include a rearrangement of the stack.", "PBEsol": 0.23}]}, {"quantity": "the added atom's O 1s binding energy from the valence edge of amorphous HfO₂, in eV, with the defect in charge +2", "methods_and_checks": ["XPS binding energies by ΔSCF in VASP 6.6.1, with plane waves to 420 eV and PAW potentials, in the screened hybrid HSE06, the meta-GGA r²SCAN and the GGA PBEsol, each self-consistent. A binding energy is the total energy with one core electron taken from one atom, less the ground state's, with the atoms held. The valence electrons relax about the hole. The hole is spherical and has no spin, and the other core electrons are frozen, so there are no multiplets, spin–orbit splittings, satellites or widths. The structures were relaxed beforehand in our DFT code's HSE06. The runs have the one k-point (¼, ¼, ¼). The electron leaves the cell, and the hole's periodic images are removed by this study's own solution of Komsa and Pasquarello's model, with the layers' calculated optical permittivities. That leaves a lone hole at its nearest interface, with the thick layer on each side going on for ever, and with any layer of under 8.5 Å between them as it is. No layer has free carriers. The defect has the lowest form that a search found near its site, from starts that were built by rule or proposed by learned potentials. It's named as it was built, and its bonds show what it became. Only a few of the added and near atoms have a hole. Most near ones were picked for a bond to an added atom or for the largest change of their potential in our DFT code, so they aren't typical. Each charge has the spin that a search for lower electronic states found in our DFT code, and keeps it with the hole. Of the charges that stayed at the defect, those given are up to three that HSE06 has lowest as the Fermi level crosses the gap of amorphous HfO₂, with the one at its top, and the neutral one of a bare O vacancy. None under −4 was tried, and those over +4 only for some impurities and added protons. The defect's own images are removed by that model too, with static permittivities, and its cell is lined up with the clean stack at the far atoms. Each binding energy is calculated as a difference from the same line in a gas, and put on an absolute scale by the measured O 1s at 539.9 eV in H₂O (as given in Huang, J. Chem. Theory Comput., 20, 7990, 2024). A shift uses no measured value. The valence edge of amorphous HfO₂ is its bulk's, at the layer's middle in the clean stack, in each functional's own bands, and a crystal's includes spin–orbit coupling. Its distance from this cell's last filled level is our DFT code's, with r²SCAN's for PBEsol. A measurement from the Fermi level is higher by that level's height over the edge. Against measurements, this study's HSE06 values (r²SCAN's at metals) were off on average by 0.32 eV (28.4%) in 55 shifts of atoms at interfaces or defects (with the right sign in 50 of the 51 of 0.3 eV or more), 0.33 eV (12.1%) in 16 shifts between layers (with the right sign in 16 of the 16 of 0.3 eV or more) and 0.42 eV (42% of a typical shift of 1 eV) in 38 lines counted from another element's or from a metal's Fermi level. Our marks are 25% with nine right signs in ten for each of the first two groups, and 0.5 eV for the third. By those, the first misses. Without GeO₂'s values, whose miss led us to change Ge's PAW file, the first group was 0.29 eV (26.6%) off, and the first misses. 49 more measured values have no calculated one. A measured peak's assignment to a bonding is itself often inferred, and some were measured on another shell, as Ga's and Ge's 3d. Of the shifts in the first two groups, O's 12 were 0.50 eV (32.1%) off. As a test of the frozen core, HSE06's shifts between gas molecules were set against all-electron ΔSCF in PySCF: O 1s was, on average over 15 shifts, 0.02 eV (1%) off. Each value is one atom's, in one small model, and atoms of one bonding differ by a few tenths of an eV in a glass. The core is frozen but for the hole."], "members": [{"member": "interstitial O, 1.8 Å into the amorphous HfO₂ from interface 2: O226, added, with bonds to four Hf", "note": "With the defect in charge +2, the added atom has pushed one of the stack's own over 2 Å away; some of its carriers may lie in one of the stack's own traps, and not on the defect; 22 bonds beyond the defect's own atoms have formed or broken, so the changes include a rearrangement of the stack."}, {"member": "interstitial O, 5.4 Å into the amorphous HfO₂ from interface 2: O226, added, with bonds to two O", "note": "With the defect in charge +2, 9 bonds beyond the defect's own atoms have formed or broken, so the changes include a rearrangement of the stack.", "HSE06": 532.57, "r²SCAN": 533.08}]}, {"quantity": "the change that the defect makes in an atom's O 1s binding energy, in eV, with the defect in charge +2", "methods_and_checks": ["XPS binding energies by ΔSCF in VASP 6.6.1, with plane waves to 420 eV and PAW potentials, in the screened hybrid HSE06, the meta-GGA r²SCAN and the GGA PBEsol, each self-consistent. A binding energy is the total energy with one core electron taken from one atom, less the ground state's, with the atoms held. The valence electrons relax about the hole. The hole is spherical and has no spin, and the other core electrons are frozen, so there are no multiplets, spin–orbit splittings, satellites or widths. The structures were relaxed beforehand in our DFT code's HSE06. The runs have the one k-point (¼, ¼, ¼). The electron leaves the cell, and the hole's periodic images are removed by this study's own solution of Komsa and Pasquarello's model, with the layers' calculated optical permittivities. That leaves a lone hole at its nearest interface, with the thick layer on each side going on for ever, and with any layer of under 8.5 Å between them as it is. No layer has free carriers. The defect has the lowest form that a search found near its site, from starts that were built by rule or proposed by learned potentials. It's named as it was built, and its bonds show what it became. Only a few of the added and near atoms have a hole. Most near ones were picked for a bond to an added atom or for the largest change of their potential in our DFT code, so they aren't typical. Each charge has the spin that a search for lower electronic states found in our DFT code, and keeps it with the hole. Of the charges that stayed at the defect, those given are up to three that HSE06 has lowest as the Fermi level crosses the gap of amorphous HfO₂, with the one at its top, and the neutral one of a bare O vacancy. None under −4 was tried, and those over +4 only for some impurities and added protons. The defect's own images are removed by that model too, with static permittivities, and its cell is lined up with the clean stack at the far atoms. Each binding energy is calculated as a difference from the same line in a gas, and put on an absolute scale by the measured O 1s at 539.9 eV in H₂O (as given in Huang, J. Chem. Theory Comput., 20, 7990, 2024). A shift uses no measured value. The valence edge of amorphous HfO₂ is its bulk's, at the layer's middle in the clean stack, in each functional's own bands, and a crystal's includes spin–orbit coupling. Its distance from this cell's last filled level is our DFT code's, with r²SCAN's for PBEsol. A measurement from the Fermi level is higher by that level's height over the edge. Against measurements, this study's HSE06 values (r²SCAN's at metals) were off on average by 0.32 eV (28.4%) in 55 shifts of atoms at interfaces or defects (with the right sign in 50 of the 51 of 0.3 eV or more), 0.33 eV (12.1%) in 16 shifts between layers (with the right sign in 16 of the 16 of 0.3 eV or more) and 0.42 eV (42% of a typical shift of 1 eV) in 38 lines counted from another element's or from a metal's Fermi level. Our marks are 25% with nine right signs in ten for each of the first two groups, and 0.5 eV for the third. By those, the first misses. Without GeO₂'s values, whose miss led us to change Ge's PAW file, the first group was 0.29 eV (26.6%) off, and the first misses. 49 more measured values have no calculated one. A measured peak's assignment to a bonding is itself often inferred, and some were measured on another shell, as Ga's and Ge's 3d. Of the shifts in the first two groups, O's 12 were 0.50 eV (32.1%) off. As a test of the frozen core, HSE06's shifts between gas molecules were set against all-electron ΔSCF in PySCF: O 1s was, on average over 15 shifts, 0.02 eV (1%) off. Each value is one atom's, in one small model, and atoms of one bonding differ by a few tenths of an eV in a glass. The core is frozen but for the hole."], "members": [{"member": "interstitial O, 1.8 Å into the amorphous HfO₂ from interface 2: O89, 2.8 Å from the defect's centre, with bonds to two Hf and one O", "note": "With the defect in charge +2, the added atom has pushed one of the stack's own over 2 Å away; some of its carriers may lie in one of the stack's own traps, and not on the defect; 22 bonds beyond the defect's own atoms have formed or broken, so the changes include a rearrangement of the stack."}, {"member": "interstitial O, 5.4 Å into the amorphous HfO₂ from interface 2: O89, 3.6 Å from the defect's centre, with bonds to three Hf", "note": "With the defect in charge +2, 9 bonds beyond the defect's own atoms have formed or broken, so the changes include a rearrangement of the stack.", "HSE06": 0.31, "PBEsol": 0.27}]}, {"quantity": "the change that the defect makes in an atom's Si 2p binding energy, in eV, with the defect in charge 0", "methods_and_checks": ["XPS binding energies by ΔSCF in VASP 6.6.1, with plane waves to 420 eV and PAW potentials, in the screened hybrid HSE06, the meta-GGA r²SCAN and the GGA PBEsol, each self-consistent. A binding energy is the total energy with one core electron taken from one atom, less the ground state's, with the atoms held. The valence electrons relax about the hole. The hole is spherical and has no spin, and the other core electrons are frozen, so there are no multiplets, spin–orbit splittings, satellites or widths. The structures were relaxed beforehand in our DFT code's HSE06. The runs have the one k-point (¼, ¼, ¼). The electron leaves the cell, and the hole's periodic images are removed by this study's own solution of Komsa and Pasquarello's model, with the layers' calculated optical permittivities. That leaves a lone hole at its nearest interface, with the thick layer on each side going on for ever, and with any layer of under 8.5 Å between them as it is. No layer has free carriers. The defect has the lowest form that a search found near its site, from starts that were built by rule or proposed by learned potentials. It's named as it was built, and its bonds show what it became. Only a few of the added and near atoms have a hole. Most near ones were picked for a bond to an added atom or for the largest change of their potential in our DFT code, so they aren't typical. Each charge has the spin that a search for lower electronic states found in our DFT code, and keeps it with the hole. Of the charges that stayed at the defect, those given are up to three that HSE06 has lowest as the Fermi level crosses the gap of amorphous HfO₂, with the one at its top, and the neutral one of a bare O vacancy. None under −4 was tried, and those over +4 only for some impurities and added protons. The defect's own images are removed by that model too, with static permittivities, and its cell is lined up with the clean stack at the far atoms. Each binding energy is calculated as a difference from the same line in a gas, and put on an absolute scale by the measured Si 2p at 107.3 eV in SiH₄ (as given in Ozaki, arXiv:1607.05544, 2016). A shift uses no measured value. The valence edge of amorphous HfO₂ is its bulk's, at the layer's middle in the clean stack, in each functional's own bands, and a crystal's includes spin–orbit coupling. Its distance from this cell's last filled level is our DFT code's, with r²SCAN's for PBEsol. A measurement from the Fermi level is higher by that level's height over the edge. Against measurements, this study's HSE06 values (r²SCAN's at metals) were off on average by 0.32 eV (28.4%) in 55 shifts of atoms at interfaces or defects (with the right sign in 50 of the 51 of 0.3 eV or more), 0.33 eV (12.1%) in 16 shifts between layers (with the right sign in 16 of the 16 of 0.3 eV or more) and 0.42 eV (42% of a typical shift of 1 eV) in 38 lines counted from another element's or from a metal's Fermi level. Our marks are 25% with nine right signs in ten for each of the first two groups, and 0.5 eV for the third. By those, the first misses. Without GeO₂'s values, whose miss led us to change Ge's PAW file, the first group was 0.29 eV (26.6%) off, and the first misses. 49 more measured values have no calculated one. A measured peak's assignment to a bonding is itself often inferred, and some were measured on another shell, as Ga's and Ge's 3d. Of the shifts in the first two groups, Si's 36 were 0.20 eV (10.8%) off. As a test of the frozen core, HSE06's shifts between gas molecules were set against all-electron ΔSCF in PySCF: Si 2p was, on average over 5 shifts, 0.26 eV (12%) too large. Each value is one atom's, in one small model, and atoms of one bonding differ by a few tenths of an eV in a glass. The core is frozen but for the hole."], "members": [{"member": "interstitial O, 1.8 Å into the amorphous HfO₂ from interface 2: Si146, 3.8 Å from the defect's centre, with bonds to four O", "note": "With the defect in charge 0, the added atom has pushed one of the stack's own over 2 Å away; 20 bonds beyond the defect's own atoms have formed or broken, so the changes include a rearrangement of the stack."}, {"member": "interstitial O, 2.1 Å into the amorphous HfO₂ from interface 2: Si150, 5.6 Å from the defect's centre, with bonds to four O", "note": "With the defect in charge 0, the added atom has displaced one of the stack's own, which leaves O70 as the interstitial, and the place and centre given are O70's; O157 lies 2.4 Å from its own site in the clean stack; 5 bonds beyond the defect's own atoms have formed or broken, so the changes include a rearrangement of the stack.", "HSE06": -0.06, "r²SCAN": -0.06, "PBEsol": -0.06}]}]}